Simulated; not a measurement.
{"property": "adsorption energy", "adsorbate": "CH3", "adsorbate_name": "methyl radical", "adsorbate_formula": "CH3", "surface": "bare monoclinic ZrO₂(-111)", "series": ["Adsorption of CHx on bare monoclinic ZrO₂(-111), changing the number of H", "Adsorption of the radicals CH3, NH2, OH and F on bare monoclinic ZrO₂(-111), changing the element", "Adsorption of CH3 on bare oxides, changing the oxide"], "definition": "The energy of the slab with one adsorbate, less those of the relaxed clean slab and the free adsorbate, so that a negative one means binding. It has no zero-point, thermal or spin–orbit term.", "method": "Plane-wave PAW DFT, with a dipole correction and Gaussian smearing of 0.01 eV, extrapolated to none. r²SCAN+rVV10 relaxed the slabs at a cutoff of 570 eV with the Γ point. rev-vdW-DF2, RPBE-D3, HSE06-D3 and ωB97M-V are self-consistent single points on those structures, at 510 eV (570 for ωB97M-V). D3 is the dftd3 library's, with zero damping for RPBE and Becke–Johnson damping for HSE06. The free adsorbate is in a box, at Γ. The DFT code's cutoffs are the middle of a smooth edge, and its single points have its search for lower electronic states. Its runs with the adsorbate are spin-polarised, with the total moment held.", "slab": "The slab was cut from the bulk crystal, with 3 trilayers, of which the lowest is held. Its back is bare and relaxed. Its cell has 72 O and 36 Zr, and one adsorbate on one side, which is 0.75 per nm².", "search": "The learned potential PET-MAD with D3 proposed poses from 80 starts and 48 further moves. DFT took a few steps in 11 trials, and went on to relax 4. The search was for the whole molecule, and didn't look for its reactions, whose products may lie much lower. Starts were put in contact, so a barrier may lie between the gas and a structure here.", "known_errors": "Against 25 measured energies of small molecules on bare MgO, TiO₂ and ZnO, r²SCAN+rVV10 passed our check. It missed them by 0.12 eV on average (20% of their mean), always binding too strongly, and changes between like cases by 0.08 eV (23%). The other methods' errors in the energies were 9% in rev-vdW-DF2, 17% in RPBE-D3, 24% in HSE06-D3 and 19% in ωB97M-V. None of those adsorbates was a radical or a reactive fragment, so this case counts as unchecked. In 76 adsorptions of molecules on silicon and, less often, its oxide and nitride, mostly weak ones, the mean differences from our values corrected to CCSD(T) were 8% (0.05 eV) for r²SCAN+rVV10, 10% for rev-vdW-DF2, 12% for ωB97M-V, 15% for RPBE-D3 and 17% for HSE06-D3. In 70 random cases, two searches that were at least as thorough as this one differed by over 0.05 eV in five (by up to 1.2 eV, or about 50%), and in a sixth only one of them found a minimum with the molecule whole. So a lower structure is missed in a few per cent or more. In 25 cases, 1.3 to 2 times the area moved the energy by 0.02 eV on average (1%), and 0.19 at most. In 27 cases on nine crystalline faces, a slab half as thick again moved it by 0.01 eV on average (1%) and 0.08 at most, but on rutile TiO₂(110) the thickness moved it by up to 0.3 eV (12%).", "adsorption_energy_eV": {"r²SCAN+rVV10": -0.48, "rev-vdW-DF2": -0.45, "RPBE-D3": -0.42, "HSE06-D3": -0.48, "ωB97M-V": -0.48}, "agreement": "The 5 functionals agree on the sign. They span 0.06 eV, or 12% of r²SCAN+rVV10's value.", "in_r²SCAN+rVV10": {"geometry": {"about": "A bond here is a distance within 0.4 Å of the sum of two covalent radii, or 0.3 Å with H.", "binding": "Its C is bonded to 1 Zr of the surface.", "bonds_to_the_surface": {"adsorbate C (which had bonds to 3 H) to surface Zr (which had bonds to 6 O)": {"ang": [2.79], "bond_index_ICOBI": [0.17]}}, "height_of_its_lowest_C_over_the_outermost_O_ang": 1.61, "its_most_changed_bonds_free_and_adsorbed_ang": {"C–H": [[1.078, 1.084], [1.078, 1.082], [1.078, 1.082]]}, "angles_free_and_adsorbed_deg": {"at its bonded C": [[120.0, 120.0, 120.0], [118.5, 119.6, 120.2]]}, "largest_move_in_the_slab_but_for_H_ang": {"O": 0.05}, "shortest_distance_to_its_periodic_images_ang": 10.4}, "parts_of_the_energy_eV": {"straining_the_slab": 0.03, "straining_the_adsorbate": 0.01, "joining_the_two_in_those_shapes": -0.52}, "rVV10's_term_within_the_whole_eV": -0.14, "bader_charges_e": {"net_on_the_adsorbate's_atoms": 0.03, "at_its_closest_bonds_before_and_after": {"adsorbate C (which had bonds to 3 H)": [-0.1, -0.19], "surface Zr (which had bonds to 6 O)": [2.65, 2.64]}}, "dipole_of_the_free_adsorbate_debye": 0.0, "shift_of_the_vacuum_level_on_adsorption_eV": -0.21, "moments_muB": {"free_adsorbate": 1.0, "clean_slab": 0.0, "slab_with_the_adsorbate": 1.0, "of_which_on_the_adsorbate_by_hirshfeld": 0.83}, "vibrations": {"about": "Harmonic and unscaled. The slab is fixed. Modes against the surface are rough, and those under 100 cm⁻¹ aren't listed.", "free_per_cm": [3295, 3294, 3111, 1401, 1401, 552], "adsorbed_per_cm": [3261, 3252, 3068, 1406, 1398, 789, 320, 253, 182, 174], "change_of_zero_point_energy_on_adsorption_eV": 0.08}, "other_relaxed_structures": [{"binding": "Its C is bonded to 1 O of the surface.", "closest_bonds": ["adsorbate C (which had bonds to 3 H) to surface O (which had bonds to 2 Zr), 1.41 Å"], "energy_from_the_same_zero_eV": -0.27}], "structure": {"about": "In Å, from the slab's nearest atom, with z along the outward normal.", "cell_ang": [[11.97, 0.0, 0.0], [-4.981, 11.115, 0.0], [0.0, 0.0, 26.0]], "adsorbate": ["C -1.58 -2.81 1.61", "H -2.61 -2.71 1.91", "H -0.99 -1.91 1.41", "H -1.08 -3.76 1.75"], "nearest_atoms_of_the_slab": ["O 0.00 0.00 0.00", "Zr -2.13 -3.05 -1.12", "O -2.75 -0.95 -0.54", "O -0.10 -2.48 -1.19", "O -0.88 -4.82 -0.93", "O -3.33 -4.62 -0.45", "Zr -1.51 0.91 -0.91", "Zr 1.11 -0.80 -1.44", "Zr 1.04 -4.28 -1.45", "Zr -2.18 -6.50 -0.91"]}}, "orbital_levels_from_the_vacuum_eV": {"about": "A thin slab's edges differ from a thick crystal's, and may be those of either face. An empty level within 1.2 eV of the vacuum is left out.", "r²SCAN+rVV10": {"clean_slab_over_the_whole_zone": {"highest_filled": -6.85, "lowest_empty": -2.74}, "free_adsorbate": {"highest_filled": -5.86, "lowest_empty": -2.01}, "with_the_adsorbate_on_the_mesh": {"highest_filled": -6.67, "lowest_empty": -3.78, "shares_of_those_on_the_adsorbate": [0.0, 0.77]}}, "HSE06": {"clean_slab_over_the_whole_zone": {"highest_filled": -7.54, "lowest_empty": -2.34}, "free_adsorbate": {"highest_filled": -6.41, "lowest_empty": -2.01}, "with_the_adsorbate_on_the_mesh": {"highest_filled": -7.31, "lowest_empty": -3.54, "shares_of_those_on_the_adsorbate": [0.52, 0.79]}}}, "runs_below": "They are those on the slab with its adsorbate, and any that ran out of memory. The references' had like inputs, and are left out with their warnings. The first steps were stopped after six on purpose, which the DFT code can call a failure.", "run_times": ["search for poses with the learned potential PET-MAD-S 1.6.0 and D3 (112 atoms): 1,288 s on 16 vCPUs (AMD EPYC).", "r²SCAN+rVV10 first steps from several poses in the DFT code, 3 runs (112 atoms): 427 to 1,909 s each on 8 vCPUs (AMD EPYC, Intel Xeon).", "r²SCAN+rVV10 relaxation, 4 runs (112 atoms): 231 to 873 s each on 8 vCPUs (AMD EPYC, Intel Xeon).", "r²SCAN+rVV10 forces at displaced structures, for vibrations, in the DFT code (112 atoms): 1,366 s on 8 vCPUs (AMD EPYC).", "r²SCAN+rVV10 single point, 2 runs (112 atoms): 142 to 277 s each on 8 vCPUs (AMD EPYC).", "rev-vdW-DF2 and RPBE single points (112 atoms): 245 s on 8 vCPUs (Intel Xeon).", "HSE06 single point (112 atoms): 2,147 s on 8 vCPUs (Intel Xeon).", "run in the DFT code that needed more memory: 715 s on 8 vCPUs (Intel Xeon).", "ωB97M-V single point (112 atoms): 5,717 s on 16 vCPUs (Intel Xeon)."]}